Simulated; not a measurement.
{"material": "amorphous SiO₂/largely crystalline HfO₂ with an oxide layer of Sm, at 10.9×10¹⁴ cations/cm²", "family": "thinner and thicker dipole layers between amorphous silica and largely crystalline hafnia", "design": {"dopant": "Sm", "codopant": null, "share": 50, "cations": 12}, "added_cations_1e14_per_cm2": {"Sm": 10.88}, "method": "Learned potentials made this structure. NEP89 quenched the two films, and PET-MAD relaxed them, and then, with every mass set to 25 u, melted the middle of the stack at 5000 K, held it at 3200 K for 4.5 ps, cooled it to 1400 K in 9 ps and then to 100 K, and relaxed it. r²SCAN in our DFT code at 500 eV (PAW, Γ point, dipole correction) then relaxed it for up to 12 steps, towards 0.12 eV/Å. Atoms tagged 0 stayed where the potentials put them, and those tagged 2 moved as one body. The undoped stacks' and crystalline oxides' values were calculated beforehand in our DFT code, with the same PAW files. A threshold shift is the vacuum step of a blank, which is the same stack with a layer of HfO₂, less this stack's. The learned potential is poor for open 4f shells, so it melted Y in place of Sm, and only the DFT relaxation tells the two apart. There Sm is trivalent, with its 4f electrons held in the core, so their levels are left out of the gap. The blank's layer has as many cations as this one. What HSE06 adds to the blank is taken from a blank with eight. No cell was tested for whether bonds still join the silica to the hafnia.", "check_against_measurements": "At this dose the method failed its check. With La, Al and Y, mean shifts from the blank were 0.37 V off, where predicting no shift gives 0.29, though the three came out in the measured order. From the stack with no layer, which wasn't the check's zero, they were 0.20 V off. The measured values were interpolated or scaled from other doses, and the other elements and quantities are unchecked at this one. No measured shift was compared for Sm.", "limits": "There is no silicon channel, gate metal or fixed charge, and the layer was put at the interface by hand. The potentials have no explicit long-range electrostatics. PET-MAD's energies favour large dipoles more than r²SCAN's do, so it probably exaggerates differences between layers. The slab's free faces can set its gap. The melt's height is fixed by an assumed volume for each oxide, which the added thickness mostly repeats.", "note": "This is one small glass. Its step scatters from glass to glass by 0.6 to 1.2 V, depending on the layer, so only the mean of many is a prediction. A state's shares are as our DFT code divides it among the atoms, and another division would give other shares.", "caution": "Some of these results are doubtful; see the notes after them.", "zero_of_the_shifts": "The blank only adds HfO₂ to HfO₂, which should shift nothing, yet its vacuum step lies 0.41 ± 0.05 V from that of the stack with no layer, for an unknown cause. So the zero of these shifts is unsure by about that much, and those from the blank were mostly more negative than the measured ones.", "threshold_shift_of_all_cells_V": {"mean": -0.687, "standard_error": 0.083, "cells": 125, "mean_from_the_stack_with_no_layer": -0.275}, "r2SCAN": {"vacuum_step_hafnia_less_silica_eV": -1.131, "slab_gap_eV": 4.561, "highest_filled_state_shares": {"Si": 0.0, "O": 0.96, "Hf": 0.04, "Sm": 0.0}, "lowest_empty_state_shares": {"Si": 0.05, "O": 0.6, "Hf": 0.06, "Sm": 0.29}, "threshold_shift_V": -0.592, "largest_force_left_eV_per_angstrom": 0.227, "dopants": {"Sm": {"effective_coordination_number": 5.48, "oxygen_bond_angstrom": 2.328, "share_of_its_oxygens_on_Si": 0.43, "share_of_its_oxygens_on_Hf": 0.57}}, "Si_O_Si_bridges": 40, "oxygens_on_one_Si": 16, "O_O_bonds": 0}, "structure_from_the_learned_potentials": {"cell_angstrom": [10.5, 10.5, 31.0], "elements": "Si Si O O Si O O Si O Si Si Si O O O O Si Si O O O O Si O O O O O Si O Si O O O O O Si O Si O Si O O O O O O O O O Si O Si Si Si Si O Si O O O O O Si Si O O O O O O Si O O O O O O Hf O O O O O Hf O O Hf O Hf O O Hf O O O Hf Hf O Hf Hf O O Hf O O O O Hf Hf O Hf Hf Hf O O O O Hf O O O O O O O Hf O Hf Hf O O Hf O O O O Hf Hf Hf O Hf O O O Sm O O O O Sm Sm Sm O Sm O O Sm O Sm Sm O Sm O O Sm O O O O O O Sm Sm", "tags": "100111101110010111010010101001011010100111000111111010001110000100111010112212212112222221111121121222211212222121211112221111112122212121211122111111111111111111111111111111", "positions_angstrom": [[9.327, 4.88, 14.613], [10.06, 7.42, 6.509], [2.42, 7.739, 7.647], [3.524, 7.955, 9.943], [10.216, 2.134, 13.666], [0.964, 3.368, 9.808], [6.968, 4.25, 11.068], [6.4, 3.985, 7.055], [6.45, 0.572, 11.31], [4.843, 1.869, 14.95], [5.759, 9.417, 18.083], [7.18, 6.887, 6.202], [9.618, 8.591, 7.561], [3.959, 2.702, 13.855], [2.889, 2.609, 8.571], [0.708, 9.58, 10.144], [10.437, 3.75, 10.932], [7.796, 3.691, 9.768], [6.654, 5.325, 6.113], [0.454, 7.494, 11.618], [2.307, 5.9, 5.852], [6.117, 7.909, 5.472], [7.322, 5.235, 12.341], [0.992, 3.598, 7.045], [4.028, 4.48, 10.186], [8.722, 7.001, 5.643], [8.549, 6.274, 11.884], [6.251, 1.048, 8.619], [8.091, 9.01, 7.925], [8.102, 4.491, 13.622], [3.432, 8.661, 8.497], [2.253, 1.056, 10.762], [5.367, 9.475, 19.723], [0.709, 1.144, 8.493], [8.056, 2.073, 9.915], [4.889, 4.062, 7.625], [10.125, 6.28, 12.236], [2.571, 5.163, 8.326], [4.986, 8.916, 6.097], [1.984, 9.345, 12.537], [1.665, 0.244, 9.508], [9.823, 9.706, 12.409], [0.806, 8.001, 5.605], [0.138, 6.085, 7.27], [6.625, 2.439, 6.474], [9.244, 9.036, 14.964], [7.342, 9.626, 13.275], [10.262, 6.056, 13.861], [10.131, 2.717, 12.134], [9.236, 4.33, 10.061], [6.123, 0.094, 12.852], [2.778, 10.134, 8.49], [0.644, 9.124, 11.692], [1.266, 2.675, 8.38], [3.678, 4.028, 8.691], [6.469, 0.862, 6.994], [4.637, 9.961, 12.903], [8.877, 9.956, 13.716], [10.072, 3.402, 14.782], [7.447, 4.266, 8.254], [7.717, 10.283, 6.938], [4.834, 8.659, 7.703], [3.55, 8.438, 5.41], [7.199, 0.663, 9.869], [1.484, 5.181, 7.1], [7.299, 7.582, 7.688], [0.577, 5.086, 11.617], [7.915, 9.734, 9.424], [9.014, 1.09, 13.967], [5.354, 0.035, 6.07], [2.809, 2.732, 19.864], [2.321, 7.546, 6.032], [9.071, 1.436, 17.306], [8.05, 6.183, 19.907], [3.699, 4.364, 25.538], [6.145, 7.858, 25.586], [7.85, 4.42, 21.857], [6.464, 6.106, 23.774], [7.581, 0.858, 24.054], [10.455, 0.838, 21.705], [3.744, 6.103, 23.578], [1.132, 1.536, 14.056], [10.425, 4.339, 21.653], [8.998, 9.606, 23.577], [7.582, 4.357, 24.06], [8.952, 7.859, 25.535], [3.698, 0.859, 25.529], [2.333, 7.855, 24.056], [6.14, 0.854, 25.579], [2.53, 9.847, 16.908], [10.381, 7.894, 21.547], [5.143, 4.285, 21.441], [9.347, 9.631, 21.49], [2.705, 9.734, 19.839], [8.946, 0.86, 25.53], [7.941, 0.87, 21.968], [1.28, 4.327, 20.092], [10.246, 6.106, 25.163], [9.135, 5.531, 16.038], [2.333, 4.358, 24.06], [4.998, 9.604, 25.158], [6.463, 2.608, 23.772], [1.218, 9.607, 23.776], [6.731, 4.414, 20.066], [2.105, 7.848, 17.616], [6.144, 4.353, 25.59], [4.438, 9.065, 17.281], [8.992, 2.612, 23.578], [4.995, 6.105, 25.166], [2.33, 0.858, 24.058], [3.743, 2.614, 23.579], [9.334, 6.142, 21.524], [7.584, 7.856, 24.06], [3.95, 2.656, 21.516], [1.214, 6.106, 23.769], [4.269, 6.691, 15.371], [2.723, 5.952, 19.756], [7.857, 7.797, 21.935], [1.408, 0.864, 20.158], [8.95, 4.364, 25.536], [3.746, 9.604, 23.573], [1.213, 2.607, 23.768], [0.048, 9.856, 19.66], [2.658, 7.838, 21.817], [2.584, 4.378, 21.884], [2.554, 0.883, 21.889], [9.288, 5.632, 18.103], [5.156, 7.837, 21.597], [10.245, 9.606, 25.165], [3.968, 6.099, 21.361], [0.895, 7.854, 25.586], [0.889, 0.858, 25.587], [4.995, 2.607, 25.165], [0.284, 4.254, 17.972], [0.893, 4.354, 25.586], [7.555, 4.535, 18.099], [3.702, 7.857, 25.528], [3.94, 9.551, 21.42], [10.244, 2.607, 25.163], [6.689, 7.787, 20.228], [7.995, 9.537, 19.989], [9.322, 2.569, 21.474], [6.469, 9.605, 23.766], [8.992, 6.108, 23.577], [9.723, 7.57, 17.737], [0.351, 7.906, 15.863], [5.556, 2.857, 16.038], [3.139, 6.232, 12.822], [3.829, 0.956, 15.87], [5.429, 6.142, 19.684], [2.794, 0.922, 12.757], [2.755, 6.128, 10.715], [1.332, 7.885, 19.771], [7.988, 2.651, 19.951], [6.661, 0.886, 20.219], [6.822, 8.199, 18.088], [3.322, 4.482, 17.056], [3.871, 6.493, 17.529], [6.547, 0.329, 17.858], [3.847, 2.622, 17.756], [3.645, 8.137, 13.759], [5.98, 5.809, 12.94], [4.362, 4.979, 14.111], [2.042, 1.204, 17.929], [2.265, 8.937, 15.169], [7.23, 2.512, 17.437], [5.008, 0.916, 21.537], [0.064, 5.982, 19.797], [0.245, 2.529, 19.888], [0.494, 9.89, 16.861], [6.055, 1.211, 14.055], [5.594, 2.783, 19.155], [9.032, 9.708, 17.896], [0.399, 2.311, 16.932]]}, "structure_after_r2SCAN": {"cell_angstrom": [10.5, 10.5, 31.0], "elements": "Si Si O O Si O O Si O Si Si Si O O O O Si Si O O O O Si O O O O O Si O Si O O O O O Si O Si O Si O O O O O O O O O Si O Si Si Si Si O Si O O O O O Si Si O O O O O O Si O O O O O O Hf O O O O O Hf O O Hf O Hf O O Hf O O O Hf Hf O Hf Hf O O Hf O O O O Hf Hf O Hf Hf Hf O O O O Hf O O O O O O O Hf O Hf Hf O O Hf O O O O Hf Hf Hf O Hf O O O Sm O O O O Sm Sm Sm O Sm O O Sm O Sm Sm O Sm O O Sm O O O O O O Sm Sm", "tags": "100111101110010111010010101001011010100111000111111010001110000100111010112212212112222221111121121222211212222121211112221111112122212121211122111111111111111111111111111111", "positions_angstrom": [[9.074, 5.067, 14.343], [10.06, 7.42, 6.509], [2.42, 7.739, 7.647], [3.538, 7.955, 9.945], [10.146, 2.222, 13.506], [0.984, 3.448, 9.769], [6.895, 4.225, 10.952], [6.4, 3.985, 7.055], [6.746, 0.725, 11.26], [5.121, 1.998, 14.666], [6.147, 9.654, 17.686], [7.18, 6.887, 6.202], [9.618, 8.591, 7.561], [4.113, 2.621, 13.571], [2.889, 2.609, 8.571], [0.65, 9.552, 10.028], [10.4, 3.726, 10.866], [7.811, 3.693, 9.718], [6.654, 5.325, 6.113], [0.344, 7.382, 11.251], [2.307, 5.9, 5.852], [6.117, 7.909, 5.472], [7.1, 5.434, 12.057], [0.992, 3.598, 7.045], [4.026, 4.456, 10.183], [8.722, 7.001, 5.643], [8.384, 6.369, 11.558], [6.251, 1.048, 8.619], [8.091, 9.01, 7.925], [7.755, 4.772, 13.443], [3.432, 8.661, 8.497], [2.16, 0.982, 10.812], [5.72, 9.718, 19.313], [0.709, 1.144, 8.493], [8.197, 2.101, 9.724], [4.889, 4.062, 7.625], [9.936, 6.3, 11.993], [2.571, 5.163, 8.326], [4.986, 8.916, 6.097], [2.019, 9.032, 12.357], [1.646, 0.229, 9.498], [9.955, 9.52, 12.442], [0.806, 8.001, 5.605], [0.138, 6.085, 7.27], [6.625, 2.439, 6.474], [9.323, 9.191, 15.001], [7.426, 9.568, 13.168], [9.968, 6.285, 13.636], [10.085, 2.556, 11.917], [9.225, 4.376, 10.015], [6.322, 0.169, 12.706], [2.778, 10.134, 8.49], [0.669, 8.969, 11.52], [1.266, 2.675, 8.38], [3.678, 4.028, 8.691], [6.469, 0.862, 6.994], [4.825, 10.127, 12.609], [8.943, 9.931, 13.646], [9.802, 3.578, 14.405], [7.447, 4.266, 8.254], [7.717, 10.283, 6.938], [4.834, 8.659, 7.703], [3.55, 8.438, 5.41], [7.329, 0.712, 9.773], [1.484, 5.181, 7.1], [7.299, 7.582, 7.688], [0.426, 5.004, 11.712], [7.972, 9.742, 9.403], [9.06, 1.064, 13.775], [5.354, 0.035, 6.07], [3.158, 3.035, 19.531], [2.321, 7.546, 6.032], [9.421, 1.654, 16.928], [8.407, 6.486, 19.568], [4.055, 4.648, 25.17], [6.501, 8.143, 25.218], [8.203, 4.726, 21.524], [6.82, 6.391, 23.406], [7.937, 1.143, 23.686], [10.822, 1.106, 21.331], [4.1, 6.388, 23.21], [1.091, 1.833, 14.091], [10.786, 4.61, 21.382], [9.354, 9.89, 23.209], [7.938, 4.642, 23.692], [9.308, 8.143, 25.167], [4.054, 1.144, 25.161], [2.689, 8.14, 23.688], [6.496, 1.138, 25.211], [2.967, 10.123, 16.599], [10.72, 8.166, 21.165], [5.467, 4.55, 21.102], [9.701, 9.907, 21.108], [3.082, 10.01, 19.411], [9.302, 1.145, 25.162], [8.323, 1.152, 21.593], [1.644, 4.595, 19.844], [10.602, 6.391, 24.795], [8.92, 5.53, 15.82], [2.689, 4.642, 23.692], [5.354, 9.889, 24.79], [6.819, 2.893, 23.404], [1.574, 9.892, 23.408], [7.071, 4.694, 19.765], [2.528, 8.087, 17.106], [6.5, 4.638, 25.222], [4.835, 9.262, 16.898], [9.348, 2.896, 23.21], [5.351, 6.389, 24.798], [2.686, 1.143, 23.69], [4.099, 2.899, 23.211], [9.683, 6.411, 21.177], [7.94, 8.14, 23.691], [4.302, 2.911, 21.171], [1.57, 6.39, 23.401], [4.819, 6.927, 15.098], [3.094, 6.167, 19.376], [8.208, 8.084, 21.586], [1.748, 1.125, 19.768], [9.306, 4.648, 25.168], [4.102, 9.888, 23.205], [1.569, 2.891, 23.4], [0.393, 10.146, 19.262], [3.013, 8.11, 21.424], [2.928, 4.667, 21.54], [2.906, 1.149, 21.507], [9.565, 5.888, 17.749], [5.512, 8.148, 21.254], [10.601, 9.89, 24.797], [4.317, 6.397, 21.013], [1.251, 8.139, 25.218], [1.245, 1.143, 25.219], [5.351, 2.891, 24.796], [0.505, 4.529, 17.47], [1.249, 4.639, 25.218], [7.72, 4.891, 17.849], [4.058, 8.142, 25.16], [4.281, 9.826, 21.032], [10.6, 2.892, 24.794], [7.053, 8.072, 19.891], [8.36, 9.76, 19.606], [9.699, 2.844, 21.122], [6.825, 9.89, 23.398], [9.348, 6.393, 23.209], [10.244, 7.703, 17.293], [0.892, 8.164, 15.34], [5.8, 3.182, 15.565], [2.979, 6.182, 12.947], [4.191, 1.192, 15.739], [5.771, 6.434, 19.39], [2.775, 0.734, 12.88], [2.668, 6.087, 10.753], [1.62, 8.124, 19.296], [8.4, 3.012, 19.588], [7.043, 1.183, 19.776], [7.183, 8.408, 17.713], [3.631, 4.77, 16.419], [4.395, 6.802, 17.245], [6.901, 0.567, 17.398], [4.163, 2.932, 17.441], [4.183, 8.061, 13.328], [5.736, 6.129, 12.465], [4.391, 4.943, 14.18], [2.376, 1.436, 17.645], [2.87, 9.435, 14.72], [7.633, 2.913, 16.93], [5.356, 1.182, 21.148], [0.39, 6.162, 19.454], [0.62, 2.84, 19.546], [0.94, 10.123, 16.393], [6.342, 1.248, 13.926], [5.963, 3.079, 18.791], [9.325, 9.887, 17.359], [0.778, 2.523, 16.449]]}, "notes_on_the_results": {"known_limit": "Where our DFT code holds a lanthanide's 4f shell in the core, it uses pslibrary's PAW files with an added f projector. That projector was set by agreement with VASP, so a repeat in VASP isn't wholly independent. "}, "run_times": ["melt and quench of 2 cells with the learned potential PET-MAD, 64 runs (174 atoms): 2,109 to 6,602 s each on 4 vCPUs (AMD EPYC, Intel Xeon).", "r²SCAN relaxation in our DFT code, 126 runs (174 atoms): 210 to 1,578 s each on 16 vCPUs (AMD EPYC, Intel Xeon).", "HSE06 single point in our DFT code, 4 runs (174 atoms): 785 to 1,140 s each on 16 vCPUs (AMD EPYC, Intel Xeon)."]}